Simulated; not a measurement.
{"formula": "Y3Rh2Ge4", "space_group": "C2/m", "property": "electric field gradients and quadrupole couplings", "method": {"name": "r²SCAN", "program": "dft", "known_error": "In our tests on 74 crystals, 83 quadrupole couplings of various elements lay typically 10% from the measured ones, and within 25% four times in five, though small ones can be far off."}, "notes": ["The gradients are for atoms at rest. Vzz is the tensor's principal value of largest size. A coupling is the size of eQVzz/h, for the isotope's tabulated quadrupole moment Q (Stone, IAEA, INDC(NDS)-0833, 2021). A site's number counts its element's sites in the structure's order."], "caution": "Some of these results are doubtful; see the notes after them.", "structure": {"cell": {"a": 10.812, "b": 4.249, "c": 8.181, "beta": 109.02}, "sites": [["Y", "2a", 0, 0, 0], ["Y", "4i", 0.3752, 0, 0.3046], ["Rh", "4i", 0.3113, 0, 0.6329], ["Ge", "4i", 0.0895, 0, 0.3991], ["Ge", "4i", 0.29, 0, 0.926]], "relaxed_in": "r²SCAN", "starting_structure": "a calculated one from the Alexandria database"}, "values": {"sites": {"Y1": {"Vzz_1e21_V_per_m2": 1.78, "asymmetry": 0.55}, "Y2": {"Vzz_1e21_V_per_m2": -3.61, "asymmetry": 0.2}, "Rh": {"Vzz_1e21_V_per_m2": 5.16, "asymmetry": 0.7}, "Ge1": {"Vzz_1e21_V_per_m2": 10.3, "asymmetry": 0.79, "Vzz_axis": "at 68° to its shortest bond (to Rh)", "isotope": "73Ge", "quadrupole_coupling_size_MHz": 49.0, "highest_NQR_line_MHz": 7.74}, "Ge2": {"Vzz_1e21_V_per_m2": -13.3, "asymmetry": 0.31, "Vzz_axis": "at 48° to its shortest bond (to Rh)", "isotope": "73Ge", "quadrupole_coupling_size_MHz": 62.8, "highest_NQR_line_MHz": 10.4}}}, "ground_state": {"method": "r²SCAN", "program": "dft", "energy_above_hull_meV_per_atom": 11, "magnetic_order": "none"}, "notes_on_the_results": {"notes": ["By Löwdin's projections, Ge1's p orbital along the axis of Vzz holds 0.90 electrons, and the two across it 1.05 each on average; Ge2's p orbital along the axis of Vzz holds 1.16 electrons, and the two across it 0.91 each on average. These counts move charge from anions to cations, so they compare only between sites with like neighbours, and to about 0.03 electron. In our tests such counts followed large changes of a gradient, but not always those of about 10%.", "At Y1, Y2 and Rh, a coarser mesh of k-points may change the gradient by up to a quarter, or by 0.04 × 10²¹ V/m² where it is small."]}, "run_times": {"this_property": ["r²SCAN single point with electric field gradients, 2 runs (9 atoms): 24 s (1,152 k-points) and 31 s (2,304 k-points) on 16 vCPUs (AMD EPYC).", "r²SCAN single point (9 atoms, 480 k-points): 14 s on 16 vCPUs (AMD EPYC).", "Together these used 18 vCPU-minutes."]}}